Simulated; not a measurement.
{"formula": "Cs3CaGe2Br9", "space_group": "P-3m1", "property": "relaxed structure and formation energy", "method": {"name": "r²SCAN+rVV10", "program": "dft"}, "notes": ["A learned potential took the relaxation's first steps, and DFT finished it. No distortion of lower symmetry was looked for, except any that an order of spins or orbitals brings, so the crystal may be unstable against one.", "The hull is built from a list of measured and predicted phases of these elements, in the same method. Most of those were relaxed by a learned potential and then loosely by DFT, which in a few left the potential's cell as it was.", "A label such as Cs1 counts that element's sites, in the structure's order.", "The formation energy is relative to bcc Cs, fcc Ca, diamond Ge and solid Br₂.", "Our list of phases has no other structure of this formula, so none was compared.", "The gap of a halide in r²SCAN+rVV10 is typically 25 to 35% too narrow, by our tests."], "values": {"formation_energy_eV_per_atom": -1.555, "energy_above_hull_meV_per_atom": 23, "cohesive_energy_eV_per_atom": 3.29, "band_gap_eV": 2.38, "gap_is_direct": true, "least_direct_gap_eV": 2.38, "density_g_per_cm3": 4.19, "volume_Å3_per_atom": 34.41, "magnetic_order": "none", "dimensions_of_bonding": 3, "is_polar": false, "nearest_neighbours_Å": {"Ge–Br": 2.75, "Ca–Br": 2.83, "Cs–Br": 3.93}, "neighbours": {"Cs1": "12 Br at 3.93 Å [CsBr₁₂ cuboctahedron]", "Cs2": "12 Br (9 at 3.93 and 3 at 3.95 Å) [CsBr₁₂ cuboctahedron]", "Ca": "6 Br at 2.83 Å [CaBr₆ octahedron]", "Ge": "6 Br (3 at 2.75 and 3 at 2.76 Å) [GeBr₆ octahedron]", "Br1": "2 Ge at 2.75 Å (180° apart) and 4 Cs at 3.93 Å", "Br2": "1 Ge at 2.76 Å, 1 Ca at 2.83 Å and 4 Cs (3 at 3.93 and 1 at 3.95 Å)"}, "lowest_mixture_of_other_formulas": [{"formula": "CsGeBr3", "space_group": "R3m", "share_of_atoms": 0.667, "formation_energy_eV_per_atom": -1.239, "structure_is_from": "the Materials Project"}, {"formula": "CsCaBr3", "space_group": "I4/mcm", "share_of_atoms": 0.333, "formation_energy_eV_per_atom": -2.256, "structure_is_by_analogy": true}], "energy_above_that_mixture_meV_per_atom": 23}, "structure": {"cell": {"a": 7.865, "c": 9.633}, "sites": [["Cs", "1a", 0, 0, 0], ["Cs", "2d", "1/3", "2/3", 0.3324], ["Ca", "1b", 0, 0, 0.5], ["Ge", "2d", "1/3", "2/3", 0.8392], ["Br", "3e", 0.5, 0, 0], ["Br", "6i", 0.1694, 0.8306, 0.6703]], "relaxed_in": "r²SCAN+rVV10", "before_relaxation": {"source": "a calculated one from the Alexandria database", "space_group": "P-3m1", "cell": {"a": 8.024, "c": 9.824}, "sites": [["Cs", "1a", 0, 0, 0], ["Cs", "2d", "1/3", "2/3", 0.333], ["Ca", "1b", 0, 0, 0.5], ["Ge", "2d", "1/3", "2/3", 0.8391], ["Br", "3e", 0.5, 0, 0], ["Br", "6i", 0.1694, 0.8306, 0.6704]]}}, "notes_on_the_results": {"notes": ["Through its 6 Br, Ca shares corners with 6 Ge. Through its 6 Br, Ge shares corners with 3 Ca and 3 Ge (Ge–Br–Ge 180°). That count leaves out Cs.", "No moments survive from a start with parallel spins.", "The band gap is direct, at Γ."], "on_the_method": {"known_error": "On compounds with a large volume per atom in our tests, it missed measured formation enthalpies by 0.06 eV per atom and volumes by 1.7% on average. Its competing phases and elements may have used any of our builds. Put on one zero, their energies agreed within 0.13 meV per atom in nine of ten, but about one magnetic run in fifty ended in another state."}}, "run_times": {"relaxation_and_ground_state": ["The learned potential PET-MAD, first guess at the structure, which DFT may not use (15 atoms): 12 s on 4 vCPUs (Intel Xeon).", "r²SCAN+rVV10 single point, 2 runs (15 atoms): 31 s (18 k-points, spin-polarised) and 34 s (100 k-points) on 4 vCPUs (Intel Xeon).", "r²SCAN+rVV10 relaxation (15 atoms, 18 k-points, 6 steps): 31 s on 4 vCPUs (Intel Xeon).", "r²SCAN+rVV10 single point with band energies (15 atoms, 18 k-points, bands at 44 k-points): 16 s on 16 vCPUs (Intel Xeon).", "r²SCAN+rVV10 single point with band energies (15 atoms, 18 k-points, bands at 3 k-points): 19 s on 4 vCPUs (Intel Xeon).", "Together these used 13 vCPU-minutes."]}}